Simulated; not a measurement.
{"formula": "ScMgRh5P2", "space_group": "P4/mmm", "property": "optical response and colour of a metal", "method": {"name": "r²SCAN", "program": "dft", "known_error": "In our tests on 21 metals, its reflectance near 633 nm missed the measured one by 4 percentage points in the median, but by 19 to 28 in copper, TiN and AuAl₂, and in an earlier test by 38 in VN."}, "notes": ["The spectrum is that of independent particles, without local fields or spin–orbit coupling. The free electrons' damping isn't calculated, but taken as 0.1 eV. The transitions between bands are smeared by 0.1 eV, and their lifetimes, which would smooth peaks and dips, are left out.", "A reflectance is a flat surface's at normal incidence, and the colour is that of its mirror reflection in daylight. They and ε are means over polarisations. The film is free-standing and has that mean ε, and the sunlight is AM1.5G. The sphere is far smaller than the wavelength, and a value for a range is a mean over photon energy.", "The lowest plasmon is taken as the first energy at which ε₁ rises through zero with an ε₂ under 2, or under 5 if that zero is sharp. The strongest peak of energy loss can lie far higher. Over 8 eV ε₁ often grazes zero, so the plasmon can be many eV wide, and another zero could have counted. Its energy hasn't been tested against measurement."], "values": {"unscreened_plasma_energy_of_free_electrons_eV": 4.31, "least_unscreened_plasma_energy_over_polarisations_eV": 4.26, "polarisation_of_plasmon_and_onset": "none, as they are those of the mean ε", "lowest_plasmon_eV": 18.97, "interband_onset_eV": null, "reflectance_percent": {"450 nm": 54, "550 nm": 62, "633 nm": 65, "650 nm": 65}, "permittivity_at_633_nm": {"ε1": -9.7, "ε2": 25}, "interband_ε2": {"0.5 eV": 61, "0.75 eV": 39, "1 eV": 35, "1.25 eV": 42, "1.5 eV": 42, "2 eV": 24, "3 eV": 14, "5 eV": 5.2}, "plasmonic_quality_−ε1/ε2_at_633_nm": 0.39, "colour_CIELAB": {"L*": 83, "a*": 2, "b*": 6, "C*": 7}, "sunlight_absorbed_by_an_opaque_piece_percent": 36, "daylight_through_a_10_nm_film_percent": 22, "width_of_hyperbolic_range_eV": 0.0, "absorption_of_a_small_sphere_in_water_um2_per_um3": {"400 to 700 nm": 16, "700 to 1350 nm": 3.6}, "mean_interband_ε2_from_800_to_2500_nm": 42}, "structure": {"cell": {"a": 4.012, "c": 8.184}, "sites": [["Sc", "1a", 0, 0, 0], ["Mg", "1b", 0, 0, 0.5], ["Rh", "1d", 0.5, 0.5, 0.5], ["Rh", "4i", 0, 0.5, 0.2644], ["P", "2h", 0.5, 0.5, 0.1365]], "relaxed_in": "r²SCAN", "starting_structure": "a calculated one from the Alexandria database"}, "ground_state": {"method": "r²SCAN", "program": "dft", "energy_above_hull_meV_per_atom": 79, "magnetic_order": "none"}, "notes_on_the_results": {"notes": ["The free electrons' plasma energy is 4.31 eV (4.3 across c and 4.4 along c). The mean ε₁ first rises through zero at 0.99 eV, but with an ε₂ of 37 that is too damped to count as a plasmon. The lowest zero that is sharp, or has little loss, is the plasmon at 18.97 eV.", "Up to 8 eV, the mean ε₂ of the transitions between bands has a local peak of 45 at 1.4 eV. It is already over 1 at 0.3 eV, the lowest energy that is looked at, so no onset is given. A clear window, in which it stays under 1 just above the plasmon, is looked for only where the plasmon lies under 5 eV.", "At 633 nm, depending on the polarisation, it reflects 66% across c and 64% along c, a contrast of 2 points.", "The absorption of a small sphere of it in water has no strong, clear peak between 0.5 and 5 eV, but rises to 75 μm² per μm³ by 5 eV. The sphere's plasmon needs ε₁ near −3.5 and a small ε₂.", "From 5.92 eV to 6.98 eV, ε₁ is negative for one polarisation and positive for another, and that is the widest of several such stretches. But to count as hyperbolic it has to be larger in size than ε₂ in both, and no such range is 0.05 eV wide. Within that stretch it comes nearest at 6.19 eV, where ε is 1.1 + 5.6i across c and −1.3 + 6.9i along c."]}, "run_times": {"this_property": ["r²SCAN single point with independent-particle optics (9 atoms, 486 k-points, 130 bands, k·p interpolation between the k-points): 76 s on 4 vCPUs (AMD EPYC)."]}}